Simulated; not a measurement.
{"formula": "TiIrPdCu", "space_group": "F-43m", "property": "relaxed structure and formation energy", "method": {"name": "r²SCAN", "program": "dft", "known_error": "On alloys and other crystals with few anions or none in our tests, it missed measured formation enthalpies by 0.05 eV per atom and volumes by 1.5% on average. Its competing phases and elements may have used any of our builds. Put on one zero, their energies agreed within 0.13 meV per atom in nine of ten, but about one magnetic run in fifty ended in another state."}, "notes": ["A learned potential took the relaxation's first steps, and DFT finished it. No distortion of lower symmetry was looked for, except any that an order of spins or orbitals brings, so the crystal may be unstable against one.", "The values with spin–orbit coupling rest on a further run, with no atom moved. All the others leave it out.", "The hull is built from a list of measured and predicted phases of these elements, in the same method. Most of those were relaxed by a learned potential and then loosely by DFT, which in a few left the potential's cell as it was.", "In our tests the cohesive energies of 22 transition metals missed by 0.4 eV per atom on average, and a compound carries its elements' errors in proportion.", "The states at the Fermi level are averaged over about 0.1 eV.", "The formation energy is relative to ω-Ti (lower in r²SCAN than its usual form), fcc Ir, fcc Pd (ferromagnetic in r²SCAN, unlike the real metal; the moments lower that metal by about 10 meV per Pd atom) and fcc Cu.", "Our list of phases has no other structure of this formula, so none was compared."], "structure": {"cell": {"a": 6.067}, "sites": [["Ti", "4a", 0, 0, 0], ["Ir", "4c", 0.25, 0.25, 0.25], ["Pd", "4d", 0.75, 0.75, 0.75], ["Cu", "4b", 0.5, 0.5, 0.5]], "relaxed_in": "r²SCAN", "before_relaxation": {"source": "a calculated one from the Alexandria database", "space_group": "F-43m", "cell": {"a": 6.124}, "sites": [["Ti", "4a", 0, 0, 0], ["Ir", "4c", 0.25, 0.25, 0.25], ["Pd", "4d", 0.75, 0.75, 0.75], ["Cu", "4b", 0.5, 0.5, 0.5]]}}, "values": {"formation_energy_eV_per_atom": -0.527, "energy_above_hull_meV_per_atom": 71, "cohesive_energy_eV_per_atom": 5.48, "band_gap_eV": 0.0, "states_at_fermi_level_per_eV_per_atom": 0.26, "unenhanced_sommerfeld_coefficient_mJ_per_K2_per_mol_of_atoms": 0.62, "density_g_per_cm3": 12.2, "volume_Å3_per_atom": 13.96, "magnetic_order": "none", "formation_energy_with_spin_orbit_eV_per_atom": -0.52, "band_gap_with_spin_orbit_eV": 0.0, "states_at_fermi_level_with_spin_orbit_per_eV_per_atom": 0.27, "dimensions_of_bonding": 3, "is_polar": false, "nearest_neighbours_Å": {"Ir–Cu": 2.63, "Ti–Ir": 2.63, "Ti–Pd": 2.63}, "neighbours": {"Ti": "4 Ir at 2.63 Å, 4 Pd at 2.63 Å and 6 Cu at 3.03 Å", "Ir": "4 Ti at 2.63 Å, 4 Cu at 2.63 Å and 6 Pd at 3.03 Å", "Pd": "4 Ti at 2.63 Å, 4 Cu at 2.63 Å and 6 Ir at 3.03 Å", "Cu": "4 Ir at 2.63 Å, 4 Pd at 2.63 Å and 6 Ti at 3.03 Å"}, "lowest_mixture_of_other_formulas": [{"formula": "TiPd3", "space_group": "P6_3/mmc", "share_of_atoms": 0.333, "formation_energy_eV_per_atom": -0.658, "structure_is_from": "the Materials Project"}, {"formula": "Cu", "share_of_atoms": 0.25}, {"formula": "Ti3Ir5", "space_group": "Cmmm", "share_of_atoms": 0.222, "formation_energy_eV_per_atom": -0.89, "structure_is_from": "Alexandria"}, {"formula": "Ti3Ir4", "space_group": "P-1", "share_of_atoms": 0.194, "formation_energy_eV_per_atom": -0.93, "structure_is_by_analogy": true}], "energy_above_that_mixture_meV_per_atom": 71}, "notes_on_the_results": {"notes": ["No lower state came from starting with parallel spins.", "Its electrons could fill whole bands, but these overlap the next by at least 1.11 eV."]}, "run_times": {"relaxation_and_ground_state": ["The learned potential PET-MAD, first guess at the structure, which DFT may not use (4 atoms): 10 s on 4 vCPUs (Intel Xeon).", "r²SCAN single point, 4 runs (4 atoms): from 6 s (6×6×6 k-mesh, spin-polarised) to 9 s (8×8×8 k-mesh, spin-polarised, light settings) on 4 vCPUs (Intel Xeon), summing to 29 s.", "r²SCAN relaxation, 2 runs (4 atoms): 11 s (9×9×9 k-mesh, 5 steps) and 27 s (16×16×16 k-mesh, 4 steps) on 4 vCPUs (Intel Xeon).", "r²SCAN single point with band energies (4 atoms, 9×9×9 k-mesh, bands at 132 k-points): 13 s on 4 vCPUs (Intel Xeon).", "r²SCAN single point with density of states (4 atoms, 14×14×14 k-mesh): 16 s on 4 vCPUs (Intel Xeon).", "r²SCAN+SOC single point with density of states (4 atoms, 14×14×14 k-mesh): 14 s on 16 vCPUs (Intel Xeon).", "Together these used 11 vCPU-minutes."]}}